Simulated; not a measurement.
{"formula": "MnF2", "space_group": "P4_2/mnm", "property": "the elastic constants, and the bulk, shear and Young's moduli", "method": {"name": "small strains, starting from the crystal as relaxed in vdW-DF2", "program": "VASP 6.6.1", "run_in": "vdW-DF2", "as_run": ["VASP strained the relaxed crystal, in vdW-DF2."], "in_general": "The cell is strained slightly along each independent direction, its atoms are relaxed, and the elastic constants are read from the stresses, in the ground state's own method and magnetic order. The moduli are Hill's means for a dense polycrystal at 0 K. They say how a perfect crystal gives at first, and nothing of when it yields or breaks. Our DFT code, VASP or ABINIT gives the forces and stresses, and our own scripts fit the constants to them. Outside our DFT code they also relax the atoms, and they correct VASP's stress for its cutoff."}, "notes": ["VASP strained the relaxed crystal, in vdW-DF2."], "caution": "Some of these results are doubtful; see the notes after them.", "values": {"bulk_modulus_in_GPa": 84, "shear_modulus_in_GPa": 26, "Young's_modulus_in_GPa": 70}, "structure": {"cell": {"a": 4.971, "c": 3.368}, "sites": [["Mn", "2a", 0, 0, 0], ["F", "4f", 0.3029, 0.3029, 0]], "relaxed_in": "vdW-DF2", "starting_structure": "a measured one from the Crystallography Open Database"}, "notes_on_the_results": {"notes": ["Elastic constants in GPa (atoms relaxed under strains of about 1%, x along a and y in the plane of a and b): C₁₁ = 95.8, C₁₂ = 78.3, C₁₃ = 67.7, C₃₃ = 148, C₄₄ = 25.5, C₆₆ = 61.4.", "A polycrystal, by Hill's mean: bulk modulus 84.2 GPa, shear modulus 25.8 GPa, Young's modulus 70.3 GPa, Poisson's ratio 0.36. The crystal is so anisotropic that the mean is only a rough guide, since Reuss's and Voigt's bounds put the shear modulus between 20.8 and 30.8 GPa."]}, "run_times": {"this_calculation": ["The learned potential PET-OMat, finite-difference Hessian to precondition DFT's relaxation, 5 runs (6 atoms): 9 to 10 s each on 4 vCPUs (AMD EPYC), summing to 46 s.", "VASP, vdW-DF2 relaxation in a fixed cell for the elastic constants, 5 runs (6 atoms, 192 k-points, spin-polarised): from 66 s (2 steps) to 3.0 min (3 steps) on 16 vCPUs, summing to 11 min.", "Together these used 2.9 vCPU-hours."]}}